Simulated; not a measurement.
{"formula": "CuTaO3F", "space_group": "P-1", "property": "infrared spectrum", "method": {"name": "r²SCAN, from the harmonic vibrations at Γ and the Born charges, with those charges from Berry phases, and with the electronic permittivity in HSE06", "program": "dft", "known_error": "In our tests of r²SCAN on 200 measured infrared and Raman lines of 41 crystals, half of the frequencies were within 1.6% and nine in ten within 7%, soft ones worst, but no intensity was compared with a measurement; none of those tests was on a magnet."}, "notes": ["In our tests HSE06's electronic permittivity was 5% below the measured one in MnO, and 7 to 25% below PBEsol+U's in four oxides.", "By symmetry, the optical modes are 18Ag, seen in Raman spectra alone; and 15Au, seen in infrared spectra alone.", "Only a few kinds of bond are examined in naming a mode's motion, so it may also stretch others.", "The lines are at their harmonic, transverse frequencies. Stability away from Γ wasn't calculated. Intensities are areas, averaged over directions and for a mole of the formula as it's written. A relative one has the largest as 100, and is null where symmetry forbids the line. Only the main shares of the kinetic energy are given.", "The values leave out spin–orbit coupling.", "The remaining notes are on the crystal's structure and ground state.", "r²SCAN can choose the wrong magnetic order, or give one to a crystal that really has none."], "caution": "The crystal's structure or ground state is in some doubt; see the notes after the results.", "values": {"infrared_active_lines": 15, "strongest_line_cm-1": 571, "its_intensity_km_per_mol": 1293, "total_intensity_km_per_mol": 5115, "highest_polar_longitudinal_frequency_cm-1": 1029, "lines": [{"frequency_cm-1": 97, "symmetry": "Ag", "relative_intensity": null, "raman_active": true, "kinetic_energy": "Ta 46%, Cu 35%, O 15%"}, {"frequency_cm-1": 106, "symmetry": "Au", "relative_intensity": 0, "raman_active": false, "kinetic_energy": "Cu 67%, Ta 28%"}, {"frequency_cm-1": 110, "symmetry": "Ag", "relative_intensity": null, "raman_active": true, "kinetic_energy": "Cu 50%, Ta 40%"}, {"frequency_cm-1": 121, "symmetry": "Ag", "relative_intensity": null, "raman_active": true, "kinetic_energy": "Ta 78%"}, {"frequency_cm-1": 139, "symmetry": "Ag", "relative_intensity": null, "raman_active": true, "kinetic_energy": "Ta 54%, Cu 34%"}, {"frequency_cm-1": 152, "symmetry": "Ag", "relative_intensity": null, "raman_active": true, "kinetic_energy": "F 40%, Ta 25%, O 19%"}, {"frequency_cm-1": 160, "symmetry": "Au", "relative_intensity": 9, "raman_active": false, "kinetic_energy": "O 35%, Cu 33%, F 22%"}, {"frequency_cm-1": 185, "symmetry": "Au", "relative_intensity": 3, "raman_active": false, "kinetic_energy": "O 47%, Cu 36%"}, {"frequency_cm-1": 199, "symmetry": "Ag", "relative_intensity": null, "raman_active": true, "kinetic_energy": "O 37%, F 30%, Cu 29%"}, {"frequency_cm-1": 216, "symmetry": "Au", "relative_intensity": 7, "raman_active": false, "kinetic_energy": "F 82%"}, {"frequency_cm-1": 223, "symmetry": "Ag", "relative_intensity": null, "raman_active": true, "kinetic_energy": "O 40%, F 30%, Cu 22%"}, {"frequency_cm-1": 255, "symmetry": "Au", "relative_intensity": 4, "raman_active": false, "kinetic_energy": "O 84%"}, {"frequency_cm-1": 272, "symmetry": "Ag", "relative_intensity": null, "raman_active": true, "kinetic_energy": "O 48%, F 40%"}, {"frequency_cm-1": 287, "symmetry": "Ag", "relative_intensity": null, "raman_active": true, "kinetic_energy": "O 68%, F 20%"}, {"frequency_cm-1": 294, "symmetry": "Au", "relative_intensity": 6, "raman_active": false, "kinetic_energy": "F 63%, O 19%"}, {"frequency_cm-1": 297, "symmetry": "Au", "relative_intensity": 21, "raman_active": false, "kinetic_energy": "O 67%"}, {"frequency_cm-1": 307, "symmetry": "Ag", "relative_intensity": null, "raman_active": true, "kinetic_energy": "O 83%"}, {"frequency_cm-1": 321, "symmetry": "Au", "relative_intensity": 25, "raman_active": false, "kinetic_energy": "O 69%, Cu 22%"}, {"frequency_cm-1": 347, "symmetry": "Ag", "relative_intensity": null, "raman_active": true, "kinetic_energy": "Cu 45%, O 23%, F 19%"}, {"frequency_cm-1": 355, "symmetry": "Au", "relative_intensity": 3, "raman_active": false, "kinetic_energy": "O 42%, Cu 33%, Ta 15%"}, {"frequency_cm-1": 388, "symmetry": "Ag", "relative_intensity": null, "raman_active": true, "kinetic_energy": "O 60%, Cu 27%"}, {"frequency_cm-1": 399, "symmetry": "Au", "relative_intensity": 36, "raman_active": false, "kinetic_energy": "O 87%"}, {"frequency_cm-1": 405, "symmetry": "Ag", "relative_intensity": null, "raman_active": true, "kinetic_energy": "F 60%, O 35%"}, {"frequency_cm-1": 450, "symmetry": "Au", "relative_intensity": 32, "raman_active": false, "kinetic_energy": "F 66%, O 30%"}, {"frequency_cm-1": 458, "symmetry": "Ag", "relative_intensity": null, "raman_active": true, "kinetic_energy": "O 72%, F 22%", "motion": "stretches Cu–O"}, {"frequency_cm-1": 478, "symmetry": "Ag", "relative_intensity": null, "raman_active": true, "kinetic_energy": "O 94%"}, {"frequency_cm-1": 511, "symmetry": "Au", "relative_intensity": 17, "raman_active": false, "kinetic_energy": "O 85%", "motion": "stretches Cu–O"}, {"frequency_cm-1": 571, "symmetry": "Au", "relative_intensity": 100, "raman_active": false, "kinetic_energy": "O 93%", "motion": "stretches Ta–O"}, {"frequency_cm-1": 660, "symmetry": "Au", "relative_intensity": 66, "raman_active": false, "kinetic_energy": "O 90%", "motion": "stretches Ta–O and Cu–O"}, {"frequency_cm-1": 690, "symmetry": "Ag", "relative_intensity": null, "raman_active": true, "kinetic_energy": "O 97%", "motion": "stretches Ta–O"}, {"frequency_cm-1": 736, "symmetry": "Ag", "relative_intensity": null, "raman_active": true, "kinetic_energy": "O 94%", "motion": "stretches Ta–O and Cu–O"}, {"frequency_cm-1": 939, "symmetry": "Au", "relative_intensity": 65, "raman_active": false, "kinetic_energy": "O 96%", "motion": "stretches Ta–O and Cu–O"}, {"frequency_cm-1": 956, "symmetry": "Ag", "relative_intensity": null, "raman_active": true, "kinetic_energy": "O 94%", "motion": "stretches Ta–O and Cu–O"}]}, "structure": {"cell": {"a": 3.791, "b": 6.617, "c": 6.583, "alpha": 66.67, "beta": 86.54, "gamma": 81.37}, "sites": [["Cu", "2i", 0.2142, 0.3578, 0.1912], ["Ta", "2i", 0.2364, 0.1621, 0.781], ["O", "2i", 0.1773, 0.3944, 0.8886], ["O", "2i", 0.225, 0.3096, 0.4882], ["O", "2i", 0.2513, 0.9169, 0.144], ["F", "2i", 0.3335, 0.8535, 0.7586]], "relaxed_in": "r²SCAN", "starting_structure": "a calculated one from the Open Quantum Materials Database"}, "ground_state": {"method": "r²SCAN", "program": "dft", "energy_above_hull_meV_per_atom": 51, "magnetic_order": "antiferromagnetic"}, "notes_on_the_results": {"notes": ["The Born charges, as means over directions and each element's atoms, are 2.18 for Cu, 5.91 for Ta, −2.22 for O and −1.43 for F. A line's dipole needn't follow from the mean Born charges, since their principal values run from 1.44 to 2.70 for Cu, from −4.88 to −0.79 for O and from −2.44 to −0.67 for F.", "The remaining notes are on the crystal's structure and ground state.", "Without a U, the gap in r²SCAN of a compound with moments on an open d shell can be several times too narrow."]}, "run_times": {"this_property": ["r²SCAN finite-difference Γ-point phonons with their ground state (24 atoms, 56 k-points, spin-polarised): 23 min on 16 vCPUs (Intel Xeon).", "r²SCAN single point with Berry-phase polarisation, 37 runs (24 atoms, 120 k-points, spin-polarised): 11 s to 2.1 min each on 16 vCPUs, summing to 43 min.", "HSE06 single point (24 atoms, 20 k-points, spin-polarised): 2.1 min on 16 vCPUs (Intel Xeon).", "HSE06 DFPT permittivity and Born charges with their ground state (24 atoms, 20 k-points, further k-points of its own for the field's response, spin-polarised): 10 min on 32 vCPUs (Intel Xeon).", "Together these used 24 vCPU-hours."]}}